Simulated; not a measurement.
{"formula": "Hf6IrSb2", "space_group": "P-62m", "property": "relaxed structure and formation energy", "method": {"name": "r²SCAN", "program": "dft", "known_error": "On compounds other than oxides and halides in our tests, it missed measured formation enthalpies by 0.06 eV per atom and volumes by 1.6% on average. Its competing phases and elements may have used any of our builds. Put on one zero, their energies agreed within 0.13 meV per atom in nine of ten, but about one magnetic run in fifty ended in another state."}, "notes": ["A learned potential took the relaxation's first steps, and DFT finished it. No distortion of lower symmetry was looked for, except any that an order of spins or orbitals brings, so the crystal may be unstable against one.", "The values with spin–orbit coupling rest on a further run, with no atom moved. All the others leave it out.", "The hull is built from a list of measured and predicted phases of these elements, in the same method. Most of those were relaxed by a learned potential and then loosely by DFT, which in a few left the potential's cell as it was.", "In our tests the cohesive energies of 22 transition metals missed by 0.4 eV per atom on average, and a compound carries its elements' errors in proportion.", "The states at the Fermi level are averaged over about 0.1 eV.", "A label such as Hf1 counts that element's sites, in the structure's order.", "The formation energy is relative to hcp Hf, fcc Ir and rhombohedral Sb.", "Our list of phases has no other structure of this formula, so none was compared."], "structure": {"cell": {"a": 7.78, "c": 3.617}, "sites": [["Hf", "3f", 0.4007, 0, 0], ["Hf", "3g", 0.7505, 0, 0.5], ["Ir", "1a", 0, 0, 0], ["Sb", "2d", "1/3", "2/3", 0.5]], "relaxed_in": "r²SCAN", "before_relaxation": {"source": "a calculated one, made by putting other elements into a structure from the Materials Project or the Crystallography Open Database and relaxing it with the learned potential PET-OMat", "space_group": "P-62m", "cell": {"a": 7.827, "c": 3.627}, "sites": [["Hf", "3f", 0.4006, 0, 0], ["Hf", "3g", 0.751, 0, 0.5], ["Ir", "1a", 0, 0, 0], ["Sb", "2d", "1/3", "2/3", 0.5]]}}, "values": {"formation_energy_eV_per_atom": -0.669, "energy_above_hull_meV_per_atom": 0, "cohesive_energy_eV_per_atom": 6.27, "band_gap_eV": 0.0, "states_at_fermi_level_per_eV_per_atom": 0.5, "unenhanced_sommerfeld_coefficient_mJ_per_K2_per_mol_of_atoms": 1.17, "density_g_per_cm3": 13.19, "volume_Å3_per_atom": 21.07, "magnetic_order": "none", "formation_energy_with_spin_orbit_eV_per_atom": -0.674, "band_gap_with_spin_orbit_eV": 0.0, "states_at_fermi_level_with_spin_orbit_per_eV_per_atom": 0.5, "dimensions_of_bonding": 3, "is_polar": false, "nearest_neighbours_Å": {"Hf–Ir": 2.65, "Hf–Sb": 2.97}, "neighbours": {"Hf1": "4 Sb at 2.99 Å, 1 Ir at 3.12 Å and 8 Hf (6 at 3.27 and 2 at 3.62 Å)", "Hf2": "2 Ir at 2.65 Å (86° apart), 2 Sb at 2.97 Å and 10 Hf (6 at 3.27, 2 at 3.36 and 2 at 3.62 Å)", "Ir": "9 Hf (6 at 2.65 and 3 at 3.12 Å)", "Sb": "9 Hf (3 at 2.97 and 6 at 2.99 Å)"}, "shortest_distances_of_other_pairs_Å": {"Ir–Ir": 3.62, "Sb–Sb": 3.62}, "lowest_mixture_of_other_formulas": [{"formula": "Hf2Sb", "space_group": "Pnnm", "share_of_atoms": 0.667, "formation_energy_eV_per_atom": -0.524, "structure_is_by_analogy": true}, {"formula": "Hf2Ir", "space_group": "Pnma", "share_of_atoms": 0.333, "formation_energy_eV_per_atom": -0.812, "structure_is_from": "OQMD"}], "energy_above_that_mixture_meV_per_atom": -49}, "notes_on_the_results": {"notes": ["The relaxed crystal is itself among the listed phases, one built by analogy with a form of Hf₆CoSb₂.", "No lower state came from starting with parallel spins."]}, "run_times": {"relaxation_and_ground_state": ["The learned potential PET-MAD, first guess at the structure, which DFT may not use (9 atoms): 11 s on 4 vCPUs (Intel Xeon).", "r²SCAN single point, 5 runs (9 atoms): from 16 s (63 k-points, spin-polarised) to 34 s (686 k-points) on 4 vCPUs, summing to 1.9 min.", "r²SCAN relaxation (9 atoms, 250 k-points, 7 steps): 46 s on 4 vCPUs (Intel Xeon 6975P-C).", "r²SCAN relaxation (9 atoms, 686 k-points, 6 steps): 18 s on 16 vCPUs (AMD EPYC).", "r²SCAN single point with band energies (9 atoms, 275 k-points, bands at 132 k-points): 39 s on 4 vCPUs (AMD EPYC 9R45).", "r²SCAN single point with density of states (9 atoms, 128 k-points, 1,024-point k-mesh for the density of states): 25 s on 4 vCPUs (Intel Xeon 6975P-C).", "r²SCAN+SOC single point with density of states (9 atoms, 128 k-points, 1,024-point k-mesh for the density of states): 12 min on 4 vCPUs (AMD EPYC 7571).", "Together these used 68 vCPU-minutes."]}}